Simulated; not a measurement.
{"material": "amorphous Be₀.₆Y₀.₄O₁.₂ on GaN", "family": "amorphous insulators on GaN and silicon carbide", "design": {"channel": "GaN", "host": "Be", "guest": "Y", "share": 0.4, "nitrogen": 0}, "what": "one cell of amorphous Be₀.₆Y₀.₄O₁.₂", "formula": "Be33Y22O66", "method": "Quenched from the melt with the learned potential PET-MAD, which also gave the vibrations, and relaxed with its cell in r²SCAN (our DFT code). The gap with vibrations is from one snapshot, so its difference from the gap at rest is noisy. A gap is at Γ. It passes over one filled level for every 20 anions, and up to as many empty ones that are spread over fewer than ten atoms. The optical permittivity is from r²SCAN in VASP.", "check_against_measurements": {"summary": "Barriers for holes were compared with 18 photoemission values from three groups, mostly of simple oxides on GaN. A change of insulator within one group's values was 0.63 eV off, against 1.03 eV for predicting no change, but among the metal oxides alone it was hardly better than predicting no change. Barriers for electrons failed the same check (1.6 eV off, no better than no change), and oxynitrides, the interface's own dipole and the other properties are unchecked.", "properties": {"barrier for holes": {"bar": "missed, with an error in a change of 0.63 eV, where 0.5 was allowed and predicting no change gives 1.03", "least_change_taken_as_resolved": "0.65 eV"}}, "failed": {"barrier for electrons": "an error in a change of 1.63 eV, against a bar of 0.50 and 1.60 for predicting no change"}}, "known_limit": "Against 12 measured cases on GaN and SiC, ten of this method's conduction edges were within about 0.8 eV, as often high as low. MgO's was about 3 eV too low, and that of an oxide of Al and Ti 1.5 eV too high. So a change in the barrier for electrons between insulators was no better than predicting none.", "caveats": ["By our own rule, a cell is partly crystallised if its cations' strongest Bragg peak is over half a perfect crystal's. Glassy ones have 0.15 to 0.4 of it, and some lie between.", "The hybrid's gaps of these glasses can miss those of real films by about 2 eV either way. Silica's is 9.9 eV against a measured 8.9 (Afanas'ev and Stesmans, 2000), and MgO's barriers on GaN are 2.3 eV for holes and 0.1 for electrons, against a measured 1.2 and 2.8 (Supardan and colleagues, 2019)."], "quench_ps": 13.8, "partly_crystallised": false, "density_g_cm3": 3.999, "optical_permittivity_zz": 3.317, "gap_ev": {"r2scan": 4.658, "hse06": 5.697, "dielectric_dependent_pbe0": 6.917, "dielectric_dependent_pbe0_with_vibrations": 6.669}, "cations": {"Be": {"anions_around": 3.515, "median_bond_angstrom": 1.601}, "Y": {"anions_around": 6.864, "median_bond_angstrom": 2.322}}, "largest_force_left_ev_angstrom": 0.066, "structure_from_learned_potential": {"lattice_angstrom": [[11.133, 0.0, 0.0], [0.0, 11.133, 0.0], [0.0, 0.0, 11.133]], "sites_fractional": [["O", 0.5219, 0.182, 0.2917], ["Y", 0.2094, 0.0803, 0.9393], ["O", 0.2887, 0.1589, 0.3834], ["O", 0.8876, 0.1193, 0.5349], ["Be", 0.8632, 0.6202, 0.349], ["O", 0.4244, 0.5744, 0.9519], ["Be", 0.9726, 0.049, 0.0251], ["O", 0.5785, 0.8879, 0.4833], ["Be", 0.7987, 0.0611, 0.8387], ["O", 0.4365, 0.7348, 0.6206], ["O", 0.2917, 0.5043, 0.5825], ["O", 0.6144, 0.622, 0.7678], ["Be", 0.675, 0.6031, 0.1828], ["O", 0.7841, 0.2371, 0.2516], ["Be", 0.7661, 0.9634, 0.0684], ["O", 0.0353, 0.1678, 0.0023], ["Be", 0.6202, 0.5235, 0.6729], ["Be", 0.0873, 0.217, 0.1351], ["Be", 0.792, 0.0944, 0.2299], ["Be", 0.1655, 0.4597, 0.5398], ["Y", 0.4563, 0.0484, 0.4273], ["Y", 0.4535, 0.3686, 0.9651], ["Y", 0.786, 0.5276, 0.8555], ["Be", 0.2407, 0.2181, 0.5123], ["O", 0.4431, 0.4021, 0.4028], ["Be", 0.5622, 0.131, 0.1703], ["Y", 0.1496, 0.7594, 0.9865], ["O", 0.9252, 0.5035, 0.2911], ["Be", 0.8323, 0.0006, 0.4825], ["O", 0.008, 0.8107, 0.7811], ["O", 0.66, 0.0327, 0.1517], ["Be", 0.7931, 0.2141, 0.5195], ["O", 0.4936, 0.8119, 0.9628], ["O", 0.3308, 0.6911, 0.1089], ["Y", 0.374, 0.9072, 0.7037], ["O", 0.1761, 0.4146, 0.2764], ["Be", 0.8038, 0.7166, 0.0414], ["Be", 0.5197, 0.7624, 0.5144], ["O", 0.0966, 0.7647, 0.1704], ["O", 0.7935, 0.585, 0.4882], ["O", 0.1441, 0.0895, 0.5189], ["O", 0.3891, 0.9993, 0.8786], ["Y", 0.8225, 0.4072, 0.148], ["Be", 0.0119, 0.9416, 0.836], ["O", 0.0703, 0.3858, 0.8885], ["O", 0.1822, 0.5164, 0.0537], ["O", 0.2246, 0.2572, 0.093], ["O", 0.8791, 0.0392, 0.1229], ["O", 0.3587, 0.2647, 0.5942], ["O", 0.7678, 0.5846, 0.0701], ["O", 0.1089, 0.8392, 0.5718], ["Be", 0.3219, 0.5551, 0.0634], ["Y", 0.2854, 0.8474, 0.2368], ["O", 0.0163, 0.3489, 0.1216], ["O", 0.202, 0.2158, 0.7839], ["O", 0.131, 0.3222, 0.5251], ["O", 0.7315, 0.9743, 0.9272], ["Y", 0.592, 0.2815, 0.688], ["O", 0.2477, 0.7545, 0.7607], ["Y", 0.0057, 0.3231, 0.364], ["Y", 0.1018, 0.6029, 0.2906], ["Be", 0.9437, 0.6959, 0.8297], ["Y", 0.9313, 0.7339, 0.5744], ["O", 0.0917, 0.5714, 0.4976], ["Y", 0.6495, 0.8033, 0.8406], ["Y", 0.3939, 0.5825, 0.7566], ["Be", 0.3973, 0.4076, 0.5442], ["O", 0.145, 0.9473, 0.3456], ["O", 0.3126, 0.4025, 0.8176], ["O", 0.8157, 0.727, 0.9028], ["O", 0.6468, 0.4717, 0.2417], ["O", 0.5064, 0.4547, 0.6375], ["O", 0.7889, 0.83, 0.1194], ["O", 0.3929, 0.4502, 0.1402], ["Y", 0.9655, 0.8907, 0.251], ["O", 0.1532, 0.9794, 0.766], ["Be", 0.1567, 0.0924, 0.3615], ["Be", 0.1556, 0.396, 0.1324], ["Be", 0.1881, 0.344, 0.8364], ["Be", 0.0862, 0.5083, 0.9518], ["O", 0.5866, 0.9395, 0.7121], ["O", 0.9539, 0.7303, 0.3699], ["O", 0.0458, 0.9405, 0.9773], ["Be", 0.9899, 0.3053, 0.9782], ["Y", 0.3445, 0.2893, 0.2506], ["O", 0.7309, 0.4382, 0.67], ["Be", 0.739, 0.2899, 0.8958], ["O", 0.7974, 0.8947, 0.5719], ["O", 0.0182, 0.6224, 0.9286], ["Be", 0.6867, 0.6317, 0.4125], ["O", 0.5564, 0.6597, 0.4321], ["O", 0.4557, 0.9311, 0.2756], ["O", 0.8996, 0.6129, 0.7215], ["Be", 0.661, 0.9154, 0.5928], ["Y", 0.636, 0.3217, 0.3649], ["O", 0.2767, 0.9178, 0.0495], ["Be", 0.3354, 0.2668, 0.7382], ["O", 0.0734, 0.1636, 0.2688], ["O", 0.4546, 0.2197, 0.8103], ["Y", 0.4451, 0.5709, 0.2886], ["O", 0.2851, 0.6815, 0.3509], ["O", 0.8066, 0.9896, 0.343], ["Y", 0.2482, 0.6982, 0.538], ["O", 0.8296, 0.3447, 0.4815], ["Be", 0.1762, 0.9488, 0.4954], ["Y", 0.5587, 0.0839, 0.9152], ["Y", 0.0445, 0.1409, 0.6693], ["O", 0.8499, 0.3411, 0.9549], ["Be", 0.1304, 0.8425, 0.7176], ["O", 0.5014, 0.1957, 0.0633], ["Be", 0.4638, 0.6925, 0.045], ["Be", 0.8036, 0.4609, 0.5538], ["O", 0.7418, 0.6753, 0.2946], ["O", 0.3187, 0.9289, 0.5189], ["O", 0.5576, 0.6832, 0.1579], ["Y", 0.6393, 0.8519, 0.2653], ["O", 0.6528, 0.193, 0.5242], ["O", 0.6346, 0.3796, 0.888], ["O", 0.9262, 0.0483, 0.8005], ["O", 0.7181, 0.1759, 0.8194], ["Be", 0.3888, 0.899, 0.9744]]}, "structure_after_r2scan": {"lattice_angstrom": [[11.246, 0.119, -0.033], [0.119, 11.043, -0.169], [-0.033, -0.169, 11.068]], "sites_fractional": [["O", 0.5212, 0.1801, 0.2964], ["Y", 0.2085, 0.0823, 0.947], ["O", 0.2837, 0.1586, 0.3767], ["O", 0.8913, 0.1163, 0.5421], ["Be", 0.8629, 0.6251, 0.3479], ["O", 0.4231, 0.5722, 0.9517], ["Be", 0.969, 0.0485, 0.0243], ["O", 0.5746, 0.8889, 0.4851], ["Be", 0.7978, 0.0554, 0.8392], ["O", 0.438, 0.7378, 0.6248], ["O", 0.2952, 0.5073, 0.5817], ["O", 0.613, 0.6183, 0.7675], ["Be", 0.6734, 0.6051, 0.1828], ["O", 0.7743, 0.2378, 0.2454], ["Be", 0.7654, 0.9606, 0.0668], ["O", 0.0312, 0.1668, 0.0032], ["Be", 0.6186, 0.52, 0.6688], ["Be", 0.0838, 0.2185, 0.1352], ["Be", 0.7876, 0.0946, 0.2286], ["Be", 0.1696, 0.4656, 0.5404], ["Y", 0.4497, 0.051, 0.4299], ["Y", 0.4561, 0.3697, 0.9623], ["Y", 0.7867, 0.5237, 0.851], ["Be", 0.2386, 0.2192, 0.5116], ["O", 0.4424, 0.4021, 0.4008], ["Be", 0.5635, 0.1334, 0.1718], ["Y", 0.1512, 0.7584, 0.9859], ["O", 0.9265, 0.5071, 0.2895], ["Be", 0.8281, 0.0018, 0.4861], ["O", 0.0084, 0.8061, 0.7794], ["O", 0.658, 0.0311, 0.1498], ["Be", 0.8029, 0.2172, 0.5187], ["O", 0.4901, 0.8086, 0.96], ["O", 0.3296, 0.6922, 0.108], ["Y", 0.3702, 0.9104, 0.7072], ["O", 0.1784, 0.4166, 0.2749], ["Be", 0.8031, 0.7132, 0.0394], ["Be", 0.5206, 0.7628, 0.5182], ["O", 0.0979, 0.7658, 0.1708], ["O", 0.7977, 0.5876, 0.4868], ["O", 0.1468, 0.0956, 0.5213], ["O", 0.3876, 0.0025, 0.8854], ["Y", 0.8212, 0.4068, 0.149], ["Be", 0.0123, 0.938, 0.8403], ["O", 0.0705, 0.3814, 0.8862], ["O", 0.1835, 0.5147, 0.0526], ["O", 0.2215, 0.2522, 0.0925], ["O", 0.8756, 0.0386, 0.1216], ["O", 0.3606, 0.2594, 0.5897], ["O", 0.7649, 0.5827, 0.0688], ["O", 0.1088, 0.8439, 0.5721], ["Be", 0.3207, 0.5544, 0.0637], ["Y", 0.2842, 0.8492, 0.239], ["O", 0.0174, 0.3535, 0.12], ["O", 0.2086, 0.2103, 0.7829], ["O", 0.1367, 0.3298, 0.523], ["O", 0.7309, 0.9702, 0.9259], ["Y", 0.5978, 0.2775, 0.6891], ["O", 0.2473, 0.7544, 0.76], ["Y", 0.0129, 0.3324, 0.3661], ["Y", 0.1018, 0.6063, 0.2885], ["Be", 0.9441, 0.6914, 0.8277], ["Y", 0.9355, 0.7323, 0.5744], ["O", 0.0944, 0.5776, 0.4977], ["Y", 0.6465, 0.8003, 0.839], ["Y", 0.3943, 0.5831, 0.7556], ["Be", 0.3986, 0.4051, 0.5425], ["O", 0.1409, 0.9495, 0.3467], ["O", 0.3116, 0.4009, 0.8146], ["O", 0.8138, 0.7226, 0.9], ["O", 0.6466, 0.4745, 0.2442], ["O", 0.5065, 0.4489, 0.6371], ["O", 0.7885, 0.8283, 0.1191], ["O", 0.3915, 0.4495, 0.1395], ["Y", 0.9642, 0.8932, 0.2494], ["O", 0.15, 0.9774, 0.7716], ["Be", 0.1538, 0.0946, 0.3592], ["Be", 0.157, 0.3953, 0.1308], ["Be", 0.1896, 0.3416, 0.833], ["Be", 0.0862, 0.506, 0.9518], ["O", 0.5823, 0.9437, 0.7159], ["O", 0.952, 0.7351, 0.3684], ["O", 0.0452, 0.9369, 0.9816], ["Be", 0.9902, 0.3057, 0.9768], ["Y", 0.3477, 0.2882, 0.248], ["O", 0.7305, 0.4358, 0.6639], ["Be", 0.74, 0.2878, 0.8974], ["O", 0.7925, 0.8962, 0.5734], ["O", 0.0192, 0.6216, 0.9279], ["Be", 0.6884, 0.632, 0.4136], ["O", 0.559, 0.6534, 0.4404], ["O", 0.4541, 0.9312, 0.2755], ["O", 0.9011, 0.6064, 0.7171], ["Be", 0.6573, 0.919, 0.5949], ["Y", 0.6359, 0.3227, 0.3673], ["O", 0.2753, 0.9187, 0.0519], ["Be", 0.3384, 0.2639, 0.7358], ["O", 0.0692, 0.1652, 0.2672], ["O", 0.4583, 0.2173, 0.8067], ["Y", 0.4484, 0.5716, 0.289], ["O", 0.2859, 0.6823, 0.3497], ["O", 0.8033, 0.9935, 0.344], ["Y", 0.2508, 0.7016, 0.5379], ["O", 0.8403, 0.3458, 0.4796], ["Be", 0.1749, 0.952, 0.4954], ["Y", 0.559, 0.0825, 0.9141], ["Y", 0.0448, 0.1348, 0.6768], ["O", 0.8517, 0.3403, 0.9522], ["Be", 0.13, 0.8409, 0.7185], ["O", 0.5019, 0.1998, 0.0662], ["Be", 0.4616, 0.6918, 0.0442], ["Be", 0.8094, 0.4643, 0.5537], ["O", 0.7395, 0.6791, 0.2964], ["O", 0.3163, 0.9284, 0.5187], ["O", 0.5556, 0.6848, 0.1579], ["Y", 0.6396, 0.8568, 0.2652], ["O", 0.6641, 0.1959, 0.5222], ["O", 0.6364, 0.3793, 0.8874], ["O", 0.9257, 0.0441, 0.8065], ["O", 0.7188, 0.1718, 0.821], ["Be", 0.3878, 0.9005, 0.9776]]}, "run_times": ["r²SCAN and HSE06 on the channel's crystal in our DFT code (4 atoms): 11 s on 16 vCPUs (Intel Xeon).", "melt, quench and vibrations of the glass with PET-MAD, 6 runs (121 atoms): 1,148 to 1,803 s each on 4 vCPUs (AMD EPYC, Intel Xeon).", "r²SCAN relaxation of the glass in our DFT code, 6 runs (121 atoms): 194 to 363 s each on 16 vCPUs (Intel Xeon).", "levels of the glass in our DFT code, once with HSE06 and twice with dielectric-dependent PBE0, 6 runs (121 atoms): 228 to 395 s each on 16 vCPUs (Intel Xeon).", "melt and quench of the insulator on the channel with PET-MAD, 10 runs (309 atoms): 752 to 1,524 s each on 16 vCPUs (AMD EPYC, Intel Xeon).", "r²SCAN relaxation of the stack in our DFT code, 10 runs (399 atoms): 554 to 1,122 s each on 16 vCPUs (Intel Xeon)."]}